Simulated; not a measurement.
{"formula": "KPb2MoF8", "space_group": "P2/m", "property": "electric field gradients and quadrupole couplings", "method": {"name": "r²SCAN+U (U = 2.7 eV on Mo)", "program": "dft", "known_error": "In our tests on 74 crystals, none a known magnet or with a U, 83 quadrupole couplings lay typically 10% from the measured ones, but small ones can be far off, and in four salts with nearly degenerate d orbitals Fe's Mössbauer splittings were mostly 1.6 to 3 times too large."}, "notes": ["The gradients are for atoms at rest. Vzz is the tensor's principal value of largest size. A coupling is the size of eQVzz/h, for the isotope's tabulated quadrupole moment Q (Stone, IAEA, INDC(NDS)-0833, 2021). A site's number counts its element's sites in the structure's order.", "Spin–orbit coupling is left out, which can move the gradients at and beside Pb. In our tests it moved some heavy elements' by next to nothing, and Bi's in Bi₂Se₃ by over half.", "We haven't compared a gradient at Pb with measurement, so the known error doesn't cover it.", "The gradients are those of the magnetic state, whose order, uneven filling of the orbitals or slight distortion can give a site a gradient or an asymmetry that the structure's symmetry forbids. Where it makes a site's atoms differ, the largest is given. An NQR line leaves out the hyperfine field of that order, which would split it.", "The remaining notes are on the crystal's structure and ground state.", "The gap in r²SCAN+U may be too narrow, but a U on Mo or W can also open a gap in a crystal that is really a metal.", "r²SCAN+U can choose the wrong magnetic order, or give one to a crystal that really has none."], "caution": "Some of these results are doubtful; see the notes after them.", "values": {"sites": {"K": {"Vzz_1e21_V_per_m2": -1.96, "asymmetry": 0.28, "Vzz_axis": "along a", "isotope": "39K", "quadrupole_coupling_size_MHz": 2.86, "highest_NQR_line_MHz": 1.45}, "Pb": {"Vzz_1e21_V_per_m2": 17.1, "asymmetry": 0.92}, "Mo": {"Vzz_1e21_V_per_m2": -3.69, "asymmetry": 0.71, "isotope": "95Mo", "quadrupole_coupling_size_MHz": 1.96, "highest_NQR_line_MHz": 0.545}, "F1": {"Vzz_1e21_V_per_m2": 3.79, "asymmetry": 0.19}, "F2": {"Vzz_1e21_V_per_m2": 6.82, "asymmetry": 0.37}, "F3": {"Vzz_1e21_V_per_m2": 7.14, "asymmetry": 0.4}}}, "structure": {"cell": {"a": 4.369, "b": 7.922, "c": 5.699, "beta": 96.01}, "sites": [["K", "1a", 0, 0, 0], ["Pb", "2l", 0.5, 0.2511, 0.5], ["Mo", "1b", 0, 0.5, 0], ["F", "2m", 0.4796, 0, 0.7338], ["F", "2n", 0.4161, 0.5, 0.2108], ["F", "4o", 0.0522, 0.3002, 0.7641]], "relaxed_in": "r²SCAN+U (U = 2.7 eV on Mo)", "starting_structure": "a calculated one from the Alexandria database"}, "ground_state": {"method": "r²SCAN+U", "program": "dft", "energy_above_hull_meV_per_atom": 32, "magnetic_order": "antiferromagnetic"}, "notes_on_the_results": {"notes": ["Where the asymmetry is near 1, Vzz's sign and axis say little."]}, "run_times": {"this_property": ["r²SCAN+U single point with electric field gradients (24 atoms, 120 k-points, spin-polarised): 46 s on 16 vCPUs (Intel Xeon)."]}}